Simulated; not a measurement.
{"formula": "C16H8Cl2Cu2N4O2", "space_group": "P-1", "property": "orbital make-up of the electronic states", "method": {"name": "r²SCAN+rVV10, with Löwdin's projections of the states", "program": "our DFT code", "known_error": "In our tests on 61 crystals, our DFT code and VASP agreed within 0.05 eV on a centre and 1 point on a share nine times in ten, but another choice of orbitals often changes a share by 10 to 60% of itself, and typically moves a centre by 0.1 eV, or by 0.3 for an early metal's d and 0.7 for a metal's p."}, "notes": ["Our DFT code projects the states on free atoms' orbitals, made orthogonal by Löwdin's method, and our own script averages over energy, so counts and shares are approximate.", "A shell's centre is the mean energy of the middle 80% of its filled states, over all its element's atoms, and its marks are the means around their 10% and 90% points. Its count includes its share of the bonds, so a formally empty shell has one too.", "What a shell has below the lowest energy that is counted, as in the 2s bands of N, O and F, is left out, so its count can be short.", "Energies are from the valence-band top, and states are counted down to −12 eV. A shell may have gaps between its marks, so its centre is a mean and needn't be a level. Weight in a distant band can pull a mark far out, and the centre too.", "The shares of the highest filled and the lowest empty state are means over any states that are degenerate with them. Those within 0.3 eV can differ, since a flatter band nearby can outweigh that state.", "The rest of the states lies in shells that aren't named, such as most elements' outer s, or in no orbital, as between the atoms. Most metals' empty p shells aren't projected on, so their neighbours' counts and shares take in part of that weight.", "The remaining notes are on the crystal's structure and ground state.", "r²SCAN binds monovalent Cu in halides too weakly against divalent Cu and the metal, by 0.3 to 0.5 eV for each Cu atom in our tests against measurement. So it makes the real CuCl, CuBr and CuI unstable, and halides with less Cu too stable.", "r²SCAN+rVV10 puts Cu's and Ag's filled d levels too high, so such a compound's gap is typically 0.6 to 1.1 eV too narrow, and can close."], "structure": {"cell": {"a": 3.638, "b": 9.026, "c": 10.893, "alpha": 77.35, "beta": 90.7, "gamma": 87.39}, "sites": [["Cu", "2i", 0.1448, 0.0665, 0.3527], ["C", "2i", 0.0159, 0.4991, 0.2262], ["C", "2i", 0.0565, 0.3025, 0.6566], ["C", "2i", 0.1021, 0.45, 0.6669], ["C", "2i", 0.1145, 0.7946, 0.2459], ["C", "2i", 0.178, 0.5959, 0.1301], ["C", "2i", 0.3443, 0.984, 0.1179], ["C", "2i", 0.3757, 0.8614, 0.0589], ["C", "2i", 0.4586, 0.1372, 0.0603], ["O", "2i", 0.4056, 0.2485, 0.108], ["N", "2i", 0.1894, 0.9435, 0.2319], ["N", "2i", 0.2271, 0.7414, 0.1413], ["H", "2i", 0.0222, 0.6166, 0.7818], ["H", "2i", 0.1506, 0.2589, 0.5768], ["H", "2i", 0.2356, 0.5286, 0.5934], ["H", "2i", 0.2743, 0.5674, 0.0444], ["Cl", "2i", 0.3544, 0.8259, 0.5786]], "relaxed_in": "r²SCAN+rVV10", "starting_structure": "a measured one from the Crystallography Open Database"}, "values": {"filled_shells": {"Cu 3d": {"electrons_per_atom": 9.7, "centre_eV": -1.0, "lower_mark_eV": -3.0, "upper_mark_eV": -0.4}, "C 2p": {"electrons_per_atom": 2.4, "centre_eV": -6.39, "lower_mark_eV": -9.7, "upper_mark_eV": -2.5}, "O 2p": {"electrons_per_atom": 4.6, "centre_eV": -4.71, "lower_mark_eV": -7.8, "upper_mark_eV": -2.3}, "N 2p": {"electrons_per_atom": 2.9, "centre_eV": -6.72, "lower_mark_eV": -9.8, "upper_mark_eV": -3.3}, "H 1s": {"electrons_per_atom": 0.6, "centre_eV": -7.17, "lower_mark_eV": -9.7, "upper_mark_eV": -5.3}, "Cl 3p": {"electrons_per_atom": 5.6, "centre_eV": -3.76, "lower_mark_eV": -5.1, "upper_mark_eV": -1.1}}, "shares_within_0.3_eV_of_the_valence_band_top_percent": {"Cu 3d": 66, "Cl 3p": 18, "C 2p": 7, "O 2p": 3, "N 2p": 2, "the rest": 3}, "shares_within_0.3_eV_of_the_conduction_band_bottom_percent": {"C 2p": 44, "O 2p": 25, "N 2p": 15, "Cu 3d": 11, "Cl 3p": 3, "the rest": 2}, "shares_of_the_highest_filled_state_percent": {"Cu 3d": 66, "Cl 3p": 27, "C 2p": 5, "N 2p": 1, "the rest": 1}, "shares_of_the_lowest_empty_state_percent": {"C 2p": 46, "O 2p": 24, "N 2p": 18, "Cu 3d": 8, "Cl 3p": 1, "the rest": 3}}, "ground_state": {"method": "r²SCAN+rVV10", "program": "our DFT code", "energy_above_hull_meV_per_atom": 234, "magnetic_order": "none"}, "notes_on_the_results": {"notes": ["The remaining notes are on the crystal's structure and ground state.", "Its volume ends 5% smaller than in the measured structure from which it began. The calculation leaves out thermal and zero-point expansion."]}, "run_times": {"this_property": ["Our DFT code, r²SCAN+rVV10 single point with density of states (34 atoms, 96 k-points, 630-point k-mesh for the density of states): 1.8 min on 16 vCPUs (AMD EPYC)."]}}